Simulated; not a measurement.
{"property": "adsorption energy", "adsorbate": "TiCl4", "adsorbate_name": "titanium tetrachloride", "adsorbate_formula": "Cl4Ti", "surface": "TiN(111), with a full layer of NH in the places of the next N", "series": ["Adsorption of compounds of Ti on TiN(111), with a full layer of NH in the places of the next N, changing the ligands", "Adsorption of the compounds MCl4 on TiN(111), with a full layer of NH in the places of the next N, changing the central atom M", "Adsorption of TiCl4 on NHx-ended nitrides, changing the nitride", "Adsorption of TiCl4 on TiN(111), changing how the surface is ended"], "definition": "The energy of the slab with one adsorbate, less those of the relaxed clean slab and the free adsorbate, so that a negative one means binding. It has no zero-point, thermal or spin–orbit term.", "method": "Plane-wave PAW DFT, with a dipole correction and Gaussian smearing of 0.2 eV, extrapolated to none. r²SCAN+rVV10 relaxed the slabs at a cutoff of 570 eV with a shifted 2×2 mesh, and their energies are single points with a shifted 3×3 mesh. rev-vdW-DF2 and vdW-DF2 each relaxed the lowest structure and its references again, with no search of its own (so a looser form may be lower in it) and with the slab scaled to its own lattice, at 510 eV (570 for vdW-DF2). The free adsorbate is in a box, at Γ with 0.01 eV of smearing. The DFT code's cutoffs are the middle of a smooth edge, and its single points have its search for lower electronic states. Its runs with the adsorbate are spin-polarised, with a free moment.", "slab": "The slab was cut from the bulk crystal, with 7 atomic layers, of which 4 are Ti. The lowest 3 are held at the bulk's places. A held layer of O covers its back. Its cell has 48 Ti, 48 N, 12 H and 12 O, and one adsorbate on one side, which is 1.08 per nm².", "search": "The learned potential PET-MAD with D3 and another learned potential proposed poses from 208 starts and 72 further moves. DFT took a few steps in 10 trials, and went on to relax 4. The search was for the whole molecule, and didn't look for its reactions, whose products may lie much lower. Starts were put in contact, so a barrier may lie between the gas and a structure here.", "known_errors": "This sort of face wasn't checked against measurements. On others r²SCAN+rVV10 mostly bound small adsorbates too strongly, with mean errors of 23% for atoms, radicals and CO on bare metals, 31% for other molecules there and 41% on bare conducting compounds. Against the RPA on its own structures, on Cu, Ru, Mo and TiN, r²SCAN+rVV10 bound molecules more strongly by 0.42 eV on average (44%, in 38 cases), and atoms and radicals by 0.45 eV (12%, in 17). rev-vdW-DF2 did so by 21% and 13%. In 70 random cases, two searches that were at least as thorough as this one differed by over 0.05 eV in five (by up to 1.2 eV, or about 50%), and in a sixth only one of them found a minimum with the molecule whole. So a lower structure is missed in a few per cent or more. In 25 cases, 1.3 to 2 times the area moved the energy by 0.02 eV on average (1%), and 0.19 at most. On ten metallic faces two more held layers moved CO's and O's energies by 0.06 eV on average (2%), and by 0.13 at most.", "notes": ["The full, ordered layer is an idealised ending."], "adsorption_energy_eV": {"r²SCAN+rVV10": -1.14, "rev-vdW-DF2": -0.91, "vdW-DF2": -1.0}, "log10_of_the_desorption_rate_per_s": {"about": "Only an estimate, which takes the binding energy for the barrier. Its prefactor of 1e16 per second is assumed, and could be off by two or three powers of ten. Each 0.1 eV of error in the energy is about another, and r²SCAN+rVV10 mostly binds too strongly, so the true rate is probably higher, and may lie outside the range. A reaction may come first.", "150 °C": {"r²SCAN+rVV10": 2, "range_over_the_functionals": [2, 5]}, "300 °C": {"r²SCAN+rVV10": 6, "range_over_the_functionals": [6, 8]}}, "in_r²SCAN+rVV10": {"geometry": {"about": "A bond here is a distance within 0.4 Å of the sum of two covalent radii, or 0.3 Å with H.", "binding": "No atom of it is within bonding distance of the surface. It accepts 4 hydrogen bonds.", "hydrogen_bonds_ang": [{"surface N–H···Cl": 2.56}, {"surface N–H···Cl": 2.58}, {"surface N–H···Cl": 2.58}, {"surface N–H···Cl": 2.6}], "height_of_its_lowest_Cl_over_the_outermost_N_ang": 3.12, "its_most_changed_bonds_free_and_adsorbed_ang": {"Ti–Cl": [[2.172, 2.259], [2.172, 2.255], [2.172, 2.255], [2.172, 2.196]]}, "largest_move_in_the_slab_but_for_H_ang": {"N": 0.02}, "shortest_distance_to_its_periodic_images_ang": 7.4}, "parts_of_the_energy_eV": {"straining_the_slab": 0.05, "straining_the_adsorbate": 0.21, "joining_the_two_in_those_shapes": -1.4}, "rVV10's_term_within_the_whole_eV": -0.34, "bader_charges_e": {"net_on_the_adsorbate's_atoms": -0.59, "at_its_closest_bonds_before_and_after": {"surface H (which had bonds to 1 N)": [0.35, 0.4], "adsorbate Cl (which had bonds to 1 Ti)": [-0.51, -0.64]}}, "dipole_of_the_free_adsorbate_debye": 0.0, "work_function_clean_and_covered_eV": [2.49, 4.9], "moments_muB": {"free_adsorbate": 0.0, "clean_slab": 0.0, "slab_with_the_adsorbate": 0.67, "of_which_on_the_adsorbate_by_hirshfeld": 0.66}, "vibrations": {"about": "Harmonic and unscaled. The slab is fixed. Modes against the surface are rough, and those under 100 cm⁻¹ aren't listed.", "free_per_cm": [505, 502, 502, 384, 133, 133, 133, 113, 113], "adsorbed_per_cm": [478, 416, 403, 302, 129, 115, 111, 109], "change_of_zero_point_energy_on_adsorption_eV": -0.01}, "other_relaxed_structures": [{"binding": "No atom of it is within bonding distance of the surface. It accepts 2 hydrogen bonds.", "spin": "Unlike the main structure, this one was calculated without spin, and wasn't tested for a magnetic state."}, {"binding": "No atom of it is within bonding distance of the surface, and it has no ordinary hydrogen bond.", "spin": "Unlike the main structure, this one was calculated without spin, and wasn't tested for a magnetic state."}, {"binding": "No atom of it is within bonding distance of the surface. It accepts 3 hydrogen bonds.", "spin": "Unlike the main structure, this one was calculated without spin, and wasn't tested for a magnetic state."}], "structure": {"about": "In Å, from the slab's nearest atom, with z along the outward normal.", "cell_ang": [[10.347, 0.0, 0.0], [-5.174, 8.961, 0.0], [0.0, 0.0, 31.0]], "adsorbate": ["Ti -2.45 -1.41 2.98", "Cl -1.40 0.39 2.11", "Cl -4.54 -1.45 2.14", "Cl -2.37 -1.26 5.16", "Cl -1.43 -3.24 2.14"], "nearest_atoms_of_the_slab": ["H 0.00 0.00 0.00", "H -2.47 1.43 0.00", "H 0.00 -2.97 0.00", "H -5.04 -0.06 0.00", "H -5.04 -2.92 0.00", "H -2.47 -4.40 0.00", "H -2.51 -1.50 -0.01", "N 0.08 0.01 -1.01", "N -2.50 1.50 -1.01", "N 0.08 -2.97 -1.01", "N -5.08 0.01 -1.01", "N -5.08 -2.97 -1.01", "N -2.50 -4.46 -1.01", "H 0.08 2.98 0.01", "N -2.50 -1.48 -1.03", "H 0.08 -5.96 0.01", "H -7.67 -1.49 0.01"]}}, "as_the_other_functionals_relaxed_it": {"rev-vdW-DF2": {"lattice_longer_by_percent": 0.1, "binding": "No atom of it is within bonding distance of the surface, and it has no ordinary hydrogen bond.", "distance_from_its_Ti_to_H_ang": 3.02}, "vdW-DF2": {"lattice_longer_by_percent": 2.5, "binding": "No atom of it is within bonding distance of the surface, and it has no ordinary hydrogen bond.", "distance_from_its_Ti_to_H_ang": 3.11}}, "orbital_levels_from_the_vacuum_eV": {"about": "An empty level within 1.2 eV of the vacuum is left out.", "r²SCAN+rVV10": {"free_adsorbate": {"highest_filled": -8.6, "lowest_empty": -4.53}}}, "runs_below": "They are those on the slab with its adsorbate, and any that ran out of memory. The references' had like inputs, and are left out with their warnings. The first steps were stopped after six on purpose, which the DFT code can call a failure.", "run_times": ["relaxations with a learned potential, and not DFT, 2 runs (125 atoms): 2 to 9 s each on one shared H100.", "anneals by molecular dynamics, and relaxations with a learned potential, and not DFT (125 atoms): 19 s on one shared H100.", "search for poses with the learned potential PET-MAD-S 1.6.0 and D3 (125 atoms): 536 s on 16 vCPUs (Intel Xeon).", "r²SCAN+rVV10 first steps from several poses in the DFT code, 3 runs (125 atoms): 395 to 866 s each on 8 vCPUs (AMD EPYC).", "r²SCAN+rVV10 relaxation, 4 runs (125 atoms): 65 to 458 s each on 8 vCPUs (AMD EPYC).", "r²SCAN+rVV10 forces at displaced structures, for vibrations, in the DFT code (125 atoms): 1,629 s on 8 vCPUs (AMD EPYC).", "r²SCAN+rVV10 single point (125 atoms): 1,003 s on 16 vCPUs (AMD EPYC).", "run in the DFT code that needed more memory: 565 s on 16 vCPUs (AMD EPYC).", "r²SCAN+rVV10 single point (125 atoms): 364 s on 32 vCPUs (AMD EPYC).", "r²SCAN+rVV10 single point, 3 runs (125 atoms): 334 to 367 s each on 8 vCPUs (AMD EPYC).", "run in the DFT code that needed more memory, 3 runs: 158 to 431 s each on 8 vCPUs (AMD EPYC).", "rev-vdW-DF2 relaxation (125 atoms): 218 s on 8 vCPUs (AMD EPYC).", "rev-vdW-DF2 single point (125 atoms): 240 s on 16 vCPUs (AMD EPYC).", "vdW-DF2 relaxation (125 atoms): 525 s on 16 vCPUs (AMD EPYC).", "vdW-DF2 single point (125 atoms): 386 s on 16 vCPUs (AMD EPYC).", "r²SCAN+rVV10 forces at displaced structures, for vibrations, in the DFT code (125 atoms): 2,121 s on 16 vCPUs (AMD EPYC)."]}